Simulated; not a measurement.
{"formula": "Ag5Cl2F5", "space_group": "P-1", "property": "band gap", "method": {"name": "HSE06, without phonons or spin–orbit coupling", "program": "dft", "known_error": "We have no test on such magnets, and in our tests on 44 magnetic insulators of 3d metals HSE06 missed the measured gap by 0.7 eV on average."}, "notes": ["The least direct gap is taken within one spin.", "Coordinates of k are in the reciprocal axes of the conventional cell.", "The remaining notes are on the crystal's structure and ground state.", "Without a U, r²SCAN can turn an insulating oxide or halide with moments into a metal.", "r²SCAN can give a metal moments that are too large, or that the real one lacks, and can choose the wrong order."], "values": {"band_gap_eV": 0.27, "gap_type": "between opposite spins", "valence_top_at": "zone-boundary point k = (0.5, 0.5, 1)", "conduction_bottom_at": "Γ", "least_direct_gap_eV": 0.4, "least_direct_gap_at": "zone-boundary point k = (0.5, 0.5, 1)", "sizes_of_the_largest_moments_within_atomic_spheres_μB": {"Ag": 0.43, "F": 0.15}}, "structure": {"cell": {"a": 3.543, "b": 5.727, "c": 10.461, "alpha": 75.36, "beta": 76.53, "gamma": 81.63}, "sites": [["Ag", "1a", 0, 0, 0], ["Ag", "2i", 0.1571, 0.4524, 0.1808], ["Ag", "2i", 0.3074, 0.2324, 0.5654], ["Cl", "2i", 0.2642, 0.9145, 0.7774], ["F", "1b", 0, 0, 0.5], ["F", "2i", 0.3436, 0.3086, 0.9417], ["F", "2i", 0.3555, 0.5257, 0.3746]], "relaxed_in": "r²SCAN", "starting_structure": "a calculated one from the Alexandria database"}, "ground_state": {"method": "r²SCAN", "program": "dft", "energy_above_hull_meV_per_atom": 15, "band_gap_eV": 0.0, "magnetic_order": "ferrimagnetic", "kind_of_order_is_decided_in_this_method": false}, "notes_on_the_results": {"notes": ["The valence top is in the spin of the negative moments, and the conduction bottom in the other."]}, "run_times": {"this_property": ["HSE06 single point with band energies, 3 runs (12 atoms, 96 k-points, spin-polarised): from 64 s (bands at 7 k-points) to 2.2 min (bands at 10 k-points) on 16 vCPUs, summing to 5.1 min.", "PBEsol+U single point, 2 runs (12 atoms, 16 k-points, spin-polarised): 8 to 9 s each on 4 vCPUs (Intel Xeon).", "PBEsol+U search for the lowest filling of the orbitals (12 atoms, 16 k-points, spin-polarised, light settings): 20 s on 4 vCPUs (Intel Xeon).", "Together these used 84 vCPU-minutes."]}}